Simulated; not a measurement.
{"formula": "ZrNBr", "space_group": "R-3m", "property": "point defect", "of": {"defect": "Zr vacancy"}, "method": {"name": "r²SCAN+rVV10 supercell at one k-point, searched from several starting structures in PBEsol, corrected for its size, and set against HSE06's band edges", "program": "VASP 6.6.1, with our DFT code for the band edges and the permittivity, and pydefect 0.10.1 for the correction"}, "notes": ["Charges from +4 to −4 were calculated, in a supercell of 48 atoms whose images lie 9.6 Å apart. There, at one mean-value k-point, away from Γ, VASP relaxed 68 defect structures with PBEsol, and then, with r²SCAN+rVV10, the best at each charge that the defect held. A relaxation stops, often at its first step in the second functional, once it is predicted to gain under 4 meV more in the first or 8 meV in the second, and that gain is counted. One that runs out of steps may have up to 50 meV left. The size correction (after Kumagai and Oba) uses a static permittivity of 5.9 to 14.4 by axis.", "At a charge of −2 or above, the vacancy's holes can bond the anions around it in many ways. So further starting structures brought those anions together, or moved one towards the empty site. The most promising new structures, if any, were also relaxed in r²SCAN+rVV10, and count where it finds them clearly lower. A still lower one isn't ruled out.", "Br₂ and N₂ are taken as no richer than at 1000 K and 1 bar, and all else is at 0 K.", "The remaining notes are on the crystal's structure and ground state.", "The gap in r²SCAN+rVV10 is typically 20 to 30% too narrow, by our tests."], "caution": "Some of these results are doubtful; see the notes after them.", "structure": {"cell": {"a": 3.641, "c": 29.342}, "sites": [["Zr", "6c", 0, 0, 0.1224], ["N", "6c", 0, 0, 0.1961], ["Br", "6c", 0, 0, 0.3884]], "relaxed_in": "r²SCAN+rVV10", "starting_structure": "a calculated one from the Materials Project"}, "values": {"host_band_gap_eV": 2.37, "stable_charges": null, "transition_levels": [{"charges": "+2/-2", "above_valence_band_eV": null, "below_conduction_band_eV": null}, {"charges": "-2/-3", "above_valence_band_eV": null, "below_conduction_band_eV": null}, {"charges": "-3/-4", "above_valence_band_eV": 1.53, "below_conduction_band_eV": 0.83}], "formation_energy_with_fermi_level_at_valence_band_top_eV": {"+3": 4.64, "+2": 4.59, "+1": 5.92, "0": 7.03, "-1": 8.21, "-2": null, "-3": 10.49, "-4": 12.02}, "formation_energy_with_fermi_level_in_mid_gap_eV": null, "growth_for_these_energies": {"favours_the_defect": "most", "chemical_potentials_from_elements_at_0_K_eV": {"Zr": -3.72}, "in_equilibrium_with": ["Br₂ gas at 1000 K and 1 bar", "N₂ gas at 1000 K and 1 bar"]}, "opposite_growth": {"chemical_potentials_from_elements_at_0_K_eV": {"Zr": -1.07}, "in_equilibrium_with": ["solid ZrBr₃", "solid ZrN from our own calculations"], "adds_to_formation_energy_eV": 2.66}, "unpaired_electrons": {"+2": 0, "-2": 0, "-3": 1, "-4": 0}, "capture_of_a_carrier": {"charge_before": 1, "captures": "hole", "zero_phonon_line_eV": 1.33, "relaxation_energy_eV": 0.75, "mean_phonon_energy_meV": 89, "huang_rhys_factor": 8.5, "classical_barrier_to_nonradiative_capture_eV": 0.11, "emission_peak_if_radiative_eV": null, "emission_width_at_300_K_eV": null}}, "ground_state": {"method": "r²SCAN+rVV10", "program": "our DFT code", "energy_above_hull_meV_per_atom": 0, "magnetic_order": "none"}, "notes_on_the_results": {"notes": ["Aligned by the mean electrostatic potential, HSE06's valence-band top lies 0.40 eV below r²SCAN+rVV10's, and its conduction-band bottom 0.24 eV above r²SCAN+rVV10's, whose gap is 1.73 eV with the supercell's settings. Unless it is said below, a deep level stays put while those edges move, so its depth changes by that edge's shift.", "At a charge of −4, its 4 nearest N (at first 2.15 Å away) move about 0.2 Å outwards. At a charge of −3, with one unpaired electron and 60% of the atoms' spin on one N, its 4 nearest N (at first 2.15 Å away) move about 0.2 Å outwards. At a charge of +2, one N atom nearby moves 2.1 Å, into the empty site, and then has 2 N at 1.31 to 1.37 Å.", "At a charge of 0 it or the atoms near it can rearrange, but the best such structure that was found misses being stable by 0.09 eV where it comes nearest: one N atom nearby moves 1.2 Å, and then has 1 N at 1.26 Å.", "At a charge of +1 the defect can capture a hole from the valence-band top, which frees 1.33 eV. The atoms then move, by 2.3 amu^½ Å in mass-weighted distance, and give 0.75 eV to phonons, so the emission peaks at 0.58 eV. Of that relaxation, 0.21 eV is the correction for the cell's size, mostly for the ions' polarisation beyond it. The motion and its forces are only those within the cell. By the forces that set off that motion, the phonons' mean energy is 89 meV, and so the Huang–Rhys factor is 8.5. That makes the band 0.61 eV wide at half its height in the cold, and 0.63 eV at 300 K. The two states' parabolas cross 0.11 eV up, which is the classical barrier to capture without light. Any error in HSE06's gap passes into these energies. This capture is at the level (+2/+1), 1.33 eV above the valence-band top and 1.03 eV below the conduction-band bottom. That isn't among the levels above, since the state at a charge of +1 misses being stable by 0.15 eV where it comes nearest. In that state, with one unpaired electron and 45% of the atoms' spin on one N, one N atom nearby moves 2.1 Å, into the empty site, and then has 2 N at 1.38 to 1.42 Å. Stiff modes rule the phonons' mean energy, so the Huang–Rhys factor is a lower bound. By these energies so much of what the capture frees goes to phonons that it would hardly give light, so its peak and width are only for information. In our tests in GaN, this method's emission peaks were 0.15 to 0.9 eV too low.", "The closed shell at a charge of −2 came out unstable beside a stable open one, from whose structure it wasn't started. So a lower form or spin of it may have been missed, and its energy and levels aren't settled. That charge may be the lowest in mid-gap, so the energy there isn't settled.", "These numbers aren't settled, and are only for information. The charges that came out stable are +2, −3 and −4. With the Fermi level at the valence-band top, the formation energy came out at 9.72 eV at a charge of −2. Counted from the valence-band top, the runs put the level (+2/−3) at 1.18 eV. In mid-gap the formation energy came out at 6.94 eV.", "With the Fermi level at the valence-band top, the formation energy is 5.77 eV at a charge of +4. By these runs that charge is never stable, and in a larger cell the defect may not keep it.", "The size correction reaches 3.4 eV, so the energy at a charge of −3 and −4 is less sure. Its structure at a charge of −2 isn't described here, and may differ by bonds that are broken or made. Only the nearest neighbours are listed, so longer bonds may be left out."], "on_the_method": {"known_error": "This sort of defect wasn't checked systematically, but donors' levels deeper than 0.1 eV were 0.4 eV from measured ones on average, and anion vacancies' 0.6 eV; formation energies were 0.5 eV off for Schottky and Frenkel pairs, nearly all in halides, and a like calculation of neutral oxygen vacancies was 0.8 eV off."}}, "run_times": {"this_property": ["Our DFT code, r²SCAN single point, 2 runs (6 atoms): 6 s (100 k-points) and 9 s (432 k-points) on 4 vCPUs (AMD EPYC).", "Our DFT code, r²SCAN single point with band energies, 2 runs (6 atoms, 100 k-points): 7 s (bands at 33 k-points) and 8 s (bands at 81 k-points) on 4 vCPUs (AMD EPYC).", "Our DFT code, HSE06 single point with band energies (6 atoms, 100 k-points, bands at 1 k-point): 21 s on 16 vCPUs (AMD EPYC).", "Our DFT code, r²SCAN single point with band energies (6 atoms, 169 k-points, bands at 4 k-points): 6 s on 4 vCPUs (AMD EPYC).", "Our DFT code, r²SCAN DFPT Γ-point phonons, permittivity and Born charges with their ground state (6 atoms, 169 k-points, further k-points of its own for the field's response): 14 s on 16 vCPUs (AMD EPYC).", "pydefect, finite-size charge corrections, 70 runs: 2 to 3 s each on 4 vCPUs, summing to 2.9 min.", "Its runs, timed or not, include those on the perfect crystal, and any on an element, but not those behind its hull of competing phases."]}}